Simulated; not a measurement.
{"material": "amorphous La₁O₁.₂₉N₀.₁₄ on InP", "family": "amorphous insulators on silicon, germanium and other cubic channels", "design": {"channel": "InP", "host": "La", "guest": null, "share": 0.3, "nitrogen": 0.1}, "what": "band alignment of amorphous La₁O₁.₂₉N₀.₁₄ and InP(001), as the mean of 10 stacks", "method": "A stack is periodic, with two abrupt interfaces on InP(001), and has no native oxide, interlayer, hydrogen or fixed charge. Both of the channel's faces end in In. The insulator has just enough extra anions to take the electrons of the faces' cut bonds. The insulator was melted and quenched between the faces by the learned potential PET-MAD, with every mass set to 25 u, under restraints that keep the channel whole, its back bonds free of anions, the anions apart and the film unpolarised. Then r²SCAN relaxed it for up to about eight steps at one k-point, with the channel's inner planes held, and lined up the two sides by the potentials at their atoms. The insulator's edges are medians over 6 cells of the glass alone, which PET-MAD quenched and r²SCAN relaxed. They are from PBE0 with 1/ε∞ of exact exchange, in one snapshot of PET-MAD's zero-point and 300 K vibrations. The channel's edges are HSE06's at r²SCAN's lattice, with the valence edge raised as spin–orbit coupling raises r²SCAN's. The code is our DFT code, but for the channel's lattice and spin–orbit shift and the glass's ε∞, which are VASP's. The optical permittivity is from r²SCAN in VASP.", "check_against_measurements": {"summary": "This method failed its check, against internal photoemission from one group on 12 channels and photoemission from seven groups on silicon. Between channels, a change in the insulator's conduction edge over the channel's valence edge was 0.68 eV off (root mean square), where 0.5 was allowed and predicting no change gives 0.70. A change of insulator was 0.69 eV off for electrons, against 0.64, and 0.87 for holes, against 0.92. Without silica, both were about twice as far off as predicting no change. Against internal photoemission, the conduction edges of insulators other than silica lay 0.5 eV too low on silicon, on average, and 0.5 eV too high on germanium. Barriers for holes were 0.7 eV too high on average, and Al₂O₃'s and HfO₂'s on silicon 0.9 to 2.3 eV too high. Nine of the alloy channels weren't compared, SiGe among them. The channel's gap, which the barrier for electrons subtracts, is unchecked, as are the density, the permittivity and the bonds.", "properties": {}}, "caveats": ["The potential feels no long-range field, and it sets where the ions near the interface end up, and so the interface's dipole. Melting eight pairs again in r²SCAN moved their mean barriers by up to 0.7 eV, and the standard errors leave that out.", "A stack has a gap if r²SCAN gives it over 0.3 eV at its one k-point. The others are averaged in, and the mean is unsound if they are the majority.", "By our own rule, a cell is partly crystallised if its cations' strongest Bragg peak is over half a perfect crystal's. Glassy ones have 0.15 to 0.4 of it, and some lie between.", "The hybrid's gaps of these glasses can miss those of real films by about 2 eV either way. Silica's is 9.9 eV against a measured 8.9 (Afanas'ev and Stesmans, 2000)."], "percent_of_stacks_with_a_gap": 80.0, "channel_gap_ev": 1.329, "values": {"electron_barrier_ev": 2.099, "hole_barrier_ev": 0.49, "insulator_gap_ev": 3.918, "density_g_cm3": 6.147, "optical_permittivity": 4.568}, "standard_errors_of_sampling": {"electron_barrier_ev": 0.152, "hole_barrier_ev": 0.086, "insulator_gap_ev": 0.119, "density_g_cm3": 0.125, "optical_permittivity": 0.082}, "standard_deviation_between_stacks_ev": 0.218, "with_the_glass_edges_from": {"r2scan": {"electron_barrier_ev": 1.648, "hole_barrier_ev": -0.259}, "hse06": {"electron_barrier_ev": 1.937, "hole_barrier_ev": 0.258}, "dielectric_dependent_pbe0_at_rest": {"electron_barrier_ev": 2.184, "hole_barrier_ev": 0.481}}, "partly_crystallised_but_counted_with_the_rest": {"stacks": "1 of 10", "cells_of_the_glass": "3 of 6"}, "definitions": "The barrier for holes is the channel's valence edge less the insulator's, and that for electrons is the insulator's conduction edge less the channel's. By our own rule, the glass's valence edge passes over one filled level for every 20 anions, which in oxides usually puts it 0.2 to 0.7 eV under the highest, and with nitrogen can put it further. Its conduction edge passes over up to as many empty levels that are spread over fewer than ten atoms.", "run_times": ["r²SCAN and HSE06 on the channel's crystal in our DFT code (8 atoms): 28 s on 16 vCPUs (AMD EPYC).", "melt, quench and vibrations of the glass with PET-MAD, 6 runs (90 atoms): 1,530 to 3,086 s each on 4 vCPUs (AMD EPYC).", "r²SCAN relaxation of the glass in our DFT code, 6 runs (90 atoms): 169 to 448 s each on 16 vCPUs (AMD EPYC, Intel Xeon).", "levels of the glass in our DFT code, once with HSE06 and twice with dielectric-dependent PBE0, 6 runs (90 atoms): 265 to 980 s each on 16 vCPUs (AMD EPYC, Intel Xeon).", "melt and quench of the insulator on the channel with PET-MAD, 10 runs (226 atoms): 437 to 1,526 s each on 16 vCPUs (AMD EPYC, Intel Xeon).", "r²SCAN relaxation of the stack in our DFT code, 10 runs (226 atoms): 283 to 969 s each on 16 vCPUs (AMD EPYC, Intel Xeon)."]}